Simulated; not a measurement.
{"title": "On chlorinated monoclinic HfO₂(-111), with 9.2 Cl per nm², one Hf atom takes 3 HCOO in exchange for the surface's halide", "sort": "ligand exchange", "process": "A model of a step in thermal atomic layer etching. Materials and reagents are varied systematically, so this pair needn't be a known or workable etch.", "surface": "chlorinated monoclinic HfO₂(-111), with 9.2 Cl per nm². The reacting atom is one of the top Hf atoms, chosen for its bonds to Cl. As prepared it has 4 O and 3 Cl as neighbours, of which no Cl is terminal. But the starting surface here is a rebuilt form that a search found, 0.76 eV below the prepared one in r²SCAN+rVV10, in which the Hf atom has already come out onto the surface, 3.2 Å from its site, and has 5 Cl and 1 O as neighbours. Some O and Cl have also changed sites.", "notation": "Each energy is that of its equation's right side less the left, so it's negative where energy is released. What isn't in square brackets is a gas.", "series": [{"series": "On surfaces of HfO₂ that end in a halide, a metal atom takes 3 HCOO in exchange for the surface's halide", "what_changes": "the face or the site", "here": "chlorinated monoclinic HfO₂(-111), with 9.2 Cl per nm²"}, {"series": "On chlorinated monoclinic HfO₂(-111), with 9.2 Cl per nm², one Hf atom takes 3 of an anionic ligand in exchange for the surface's halide", "what_changes": "the ligand", "here": "HCOO"}, {"series": "On chlorinated monoclinic HfO₂(-111), with 9.2 Cl per nm², one Hf atom takes one HCOO after another", "what_changes": "their number", "here": 3}], "method": {"slab": "The slab was cut from the bulk crystal, with 3 trilayers, of which the lowest is held. Some of the top layer's O were each exchanged for two Cl, at places that were sought with the learned potential PET-MAD and ranked in r²SCAN+rVV10. Its back has the same ending, which is held too. For this record DFT relaxed all but the 42 held atoms of the slab's 120 (Hf₃₆O₆₀Cl₂₄), in a periodic cell of 11.87 by 12.09 Å at 114° (1.31 nm²) that is 30 Å high.", "dft": "Plane-wave PAW DFT in our DFT code, with a cutoff of 570 eV (around which the plane waves fade out), the Γ point alone, Gaussian smearing of 0.02 eV and a dipole correction. Each gas is one molecule in a box, at the same cutoff. Structures were converged on r²SCAN+rVV10's own forces, to 0.03 eV/Å unless a doubt says otherwise, by our optimiser, in which a learned potential only chooses the next point. Each energy is then a single point with a search for lower electronic states, magnetic ones included. The values in HSE06-D3(BJ), rev-vdW-DF2, RPBE and ωB97M-V are such single points on r²SCAN+rVV10's structures, and not those methods' own minima or saddles. RPBE has no dispersion term, so can put a state that dispersion binds, as it does a large adsorbed molecule, far too high.", "search": "Each changed surface was searched with the potential PET-MAD-S 1.6, learned from r²SCAN without spin, with D3(BJ) added, in 288 to 576 relaxations from random starts, short hot dynamics, ligands placed anew and hops of anions. Only forms in which every ligand is whole and bonded to the reacting atom, and no other metal atom has moved by over 1.6 Å, were counted. Those counts include a deeper search, from new starts and with more moves of anions, for the starting surface, the surface with 2 HCOO on its Hf atom and 2 Cl fewer, the surface with 3 HCOO on its Hf atom and 3 Cl fewer and the surface without its Hf atom and 4 Cl. The prepared surface stays the start unless DFT puts another form over 0.1 eV lower. The vacancy was also searched without the limit on moves, which gained 0.1 eV at most. More starts were then made from these states' forms and their relatives' (with other ligands, or more or fewer, on this slab or a like one), and most were first relaxed and ranked with a second learned potential. Such a start led DFT to the given form of [the starting surface], [the surface with 2 HCOO on its Hf atom and 2 Cl fewer] and [the surface with 3 HCOO on its Hf atom and 3 Cl fewer]. This record's counts and times leave out that ranking, and the starts that weren't kept. Molecules' shapes and spins were searched with the learned potential OrbMol-v2. DFT relaxed the lowest one or few of each, and its own lowest is given. A lower form may exist."}, "known_errors": ["This sort missed our check against the temperatures at which chlorosilanes and TiCl₄ begin to etch fluoride powders, which tests only an order. Over 17 cases, the energy of an atom's whole removal from one flat face in r²SCAN+rVV10 put 28 of 38 like pairs (74%) in the measured order, where the mark was 75% and chance gives 50%. Those cases rest on seven slabs, and no other ligand or sort of surface was tested.", "A search with twice the effort and another seed led DFT to a form of one of the changed surfaces over 0.1 eV lower in 11 of 46 repeated cases (by up to 1.33 eV). Those repeats were made without any deeper search. On halides, slabs with 1.5 to 2.1 times the atoms changed 12 cases' energies by 0.076 eV on average (2.1% of their mean size), and by at most 0.22. VASP, on the same structures and where it found the same total moments, changed 26 cases' energies by 0.035 eV on average (1.3% of their mean size), and by at most 0.18. A finer k-mesh changed 24 cases' energies by 0.007 eV on average (0.2% of their mean size), and by at most 0.08.", "With two or more ligands on the atom, one search alone can miss a far lower form. ", "Molecules and crystals passed our check of the changes between like cases, against measured or tabulated enthalpies, which include the vibrations that these energies lack. r²SCAN+rVV10's mean errors, with their shares of the enthalpies' mean size, were 0.17 eV (5%) for 19 sublimations of halides, 0.10 eV (9%) for 13 gaseous dimers and adducts, 0.31 eV (33%) for 9 gas reactions that each exchange two to four F for Cl (half of it from InF₃ alone) and 0.33 eV (35%) for 4 reactions that form gaseous acetylacetonates. In the first two groups its values mostly lie above the enthalpies. On r²SCAN+rVV10's structures the four shares were 4, 8, 50 and 52% in HSE06-D3(BJ); 11, 10, 39 and 46% in rev-vdW-DF2; 43, 42, 41 and 53% in RPBE; 4, 5, 35 and 24% in ωB97M-V.", "Energies are electronic ones, extrapolated to no smearing, with no zero-point, thermal or entropy terms and no spin–orbit coupling. They hold for this slab and coverage, and the slab's size wasn't varied for this case.", "These are differences between minima. No barrier was calculated, nor any decomposition of the ligands, and each gas is the one written molecule, though some would condense or form larger ones."], "doubts": ["Its Cl are crowded, as close as about 3 Å, so taking one off also releases strain."], "values": [{"quantity": "energy to take up the last ligand from its acid", "definition": "[the surface with 2 HCOO on its Hf atom and 2 Cl fewer] + HCOOH → [the surface with 3 HCOO on its Hf atom and 3 Cl fewer] + HCl", "eV": {"r²SCAN+rVV10": -0.57, "HSE06-D3(BJ)": -0.31, "rev-vdW-DF2": -0.36, "RPBE": 0.13, "ωB97M-V": -0.58}, "agreement": "The 4 methods with dispersion agree on the sign, and span 0.27 eV, or 47% of r²SCAN+rVV10's value. RPBE, without dispersion, has the opposite sign to r²SCAN+rVV10."}, {"quantity": "energy for the atom to leave with its ligands", "definition": "[the surface with 3 HCOO on its Hf atom and 3 Cl fewer] → [the surface without its Hf atom and 4 Cl] + HfCl(HCOO)₃", "eV": {"r²SCAN+rVV10": 4.02, "HSE06-D3(BJ)": 4.05, "rev-vdW-DF2": 3.37, "ωB97M-V": 4.23}}, {"quantity": "energy for the atom to leave as its plain halide", "definition": "[the starting surface] → [the surface without its Hf atom and 4 Cl] + HfCl₄", "eV": {"r²SCAN+rVV10": 2.27, "HSE06-D3(BJ)": 2.53, "rev-vdW-DF2": 1.85, "RPBE": 0.02, "ωB97M-V": 2.51}, "agreement": "The 4 methods with dispersion agree on the sign, and span 0.68 eV, or 30% of r²SCAN+rVV10's value."}, {"quantity": "energy of the whole removal from this site", "definition": "[the starting surface] + 3 HCOOH → [the surface without its Hf atom and 4 Cl] + HfCl(HCOO)₃ + 3 HCl", "eV": {"r²SCAN+rVV10": 2.13, "HSE06-D3(BJ)": 2.68, "rev-vdW-DF2": 1.89, "ωB97M-V": 2.28}}], "notes": ["With 2 HCOO, 1 of the surface's own O has changed site. That state's energy includes this, on which the methods can differ much.", "With 2 HCOO, the Hf atom has moved 4.1 Å from its place in the rebuilt surface.", "With 3 HCOO, 1 of the surface's own O has changed site. That state's energy includes this, on which the methods can differ much.", "With 3 HCOO, the Hf atom has moved 4.0 Å from its place in the rebuilt surface.", "Around the vacancy, 1 of the surface's own O has changed site. That state's energy includes this, on which the methods can differ much."], "states": {"about": "All of these are r²SCAN+rVV10's, unless a key names another method. An atom's number is its place in the cell, and a bonded neighbour is any atom within about 1.3 times the sum of the covalent radii. A slab's gap and edges are those of the whole thin slab at its k-points, surface states and underside included, so they aren't the material's own. Where a molecule has no bound empty level, its LUMO is a state of its box. The dipole is the whole cell's, and is positive where its positive end is on top. Numbers differ from state to state. Positions are those of the reacting atom, its ligands and their bonded neighbours, or of the atoms around a vacancy, with the vacuum along +z.", "each": [{"state": "the starting surface", "formula": "Hf₃₆O₆₀Cl₂₄", "other_starts_relaxed_by_dft_lie_higher_by_eV": [0.72, 0.72, 0.75, 0.76], "bonded_neighbours_Å": {"Hf107": "O104 2.06, Cl109 2.29, Cl110 2.34, Cl120 2.50, Cl114 2.52, Cl116 2.86"}, "bonds_that_tie_it_to_the_surface_Å": {"Hf107": [2.06, 2.5, 2.52, 2.86]}, "bader_charges_e": {"Hf107": 2.5}, "gap_eV": {"r²SCAN+rVV10": 3.55, "HSE06-D3(BJ)": 4.51}, "band_edges_from_the_vacuum_eV": {"r²SCAN+rVV10": {"highest_filled": -7.9, "lowest_empty": -4.36}, "HSE06-D3(BJ)": {"highest_filled": -8.5, "lowest_empty": -4.0}}, "dipole_e_Å": -0.1, "positions_Å": "O104 6.71 9.08 15.71; Hf107 6.29 8.54 17.65; Cl109 7.94 8.76 19.23; Cl110 4.61 7.65 19.00; Cl114 7.03 6.25 16.92; Cl116 3.93 8.69 16.04; Cl120 5.54 10.93 17.63"}, {"state": "the surface with 2 HCOO on its Hf atom and 2 Cl fewer", "formula": "Hf₃₆C₂H₂O₆₄Cl₂₂", "other_starts_relaxed_by_dft_lie_higher_by_eV": [0.4, 0.62, 0.67, 1.28, 1.56, 1.57, 1.57], "bonded_neighbours_Å": {"Hf107": "O97 2.03, O119 2.12, O123 2.30, Cl117 2.35, Cl115 2.39, Cl110 2.56"}, "bonds_that_tie_it_to_the_surface_Å": {"Hf107": [2.03, 2.56]}, "ligands'_bonds_to_metal_atoms_Å": ["HCOO: O119–Hf107 2.12, O121–Hf89 2.09", "HCOO: O123–Hf95 2.26, O123–Hf107 2.30, O125–Hf102 2.22"], "rise_from_its_starting_place_Å": 0.11, "bader_charges_e": {"Hf107": 2.59, "O119": -1.27, "O121": -1.3, "O123": -1.3, "O125": -1.26, "sum over the ligands": -1.44}, "gap_eV": {"r²SCAN+rVV10": 3.63, "HSE06-D3(BJ)": 4.62}, "dipole_e_Å": 0.29}, {"state": "the surface with 3 HCOO on its Hf atom and 3 Cl fewer", "formula": "Hf₃₆C₃H₃O₆₆Cl₂₁", "other_starts_relaxed_by_dft_lie_higher_by_eV": [0.7, 0.74, 0.76, 1.92, 2.08, 2.15, 2.24], "bonded_neighbours_Å": {"Hf107": "O97 2.01, O118 2.09, O122 2.14, O126 2.27, Cl114 2.36, Cl116 2.44"}, "bonds_that_tie_it_to_the_surface_Å": {"Hf107": [2.01, 2.44]}, "ligands'_bonds_to_metal_atoms_Å": ["HCOO: O118–Hf107 2.09, O120–Hf89 2.14", "HCOO: O122–Hf107 2.14, O124–Hf88 2.26, O124–Hf101 2.21", "HCOO: O126–Hf95 2.31, O126–Hf107 2.27, O128–Hf102 2.22"], "rise_from_its_starting_place_Å": -0.06, "bader_charges_e": {"Hf107": 2.65, "O118": -1.26, "O120": -1.31, "O122": -1.28, "O124": -1.32, "O126": -1.3, "O128": -1.25, "sum over the ligands": -2.18}, "gap_eV": {"r²SCAN+rVV10": 3.48, "HSE06-D3(BJ)": 4.52}, "band_edges_from_the_vacuum_eV": {"r²SCAN+rVV10": {"highest_filled": -7.34, "lowest_empty": -3.85}, "HSE06-D3(BJ)": {"highest_filled": -7.95, "lowest_empty": -3.43}}, "dipole_e_Å": 0.37, "positions_Å": "Hf88 2.16 9.02 14.36; Hf89 7.81 5.39 14.56; Hf95 1.95 5.69 14.60; O97 3.72 5.06 15.62; Hf101 5.20 10.86 14.95; Hf102 -1.08 6.93 14.90; Hf107 3.78 5.45 17.59; Cl114 2.79 5.21 19.71; Cl116 4.82 3.25 17.59; O118 5.64 6.15 18.23; C119 6.75 6.03 17.62; O120 6.80 5.78 16.41; H121 7.66 6.15 18.21; O122 3.57 7.48 16.94; C123 4.41 8.27 16.48; O124 4.13 8.99 15.47; H125 5.41 8.36 16.91; O126 1.64 5.80 16.89; C127 0.63 6.30 17.53; O128 -0.41 6.71 17.01; H129 0.73 6.33 18.62"}, {"state": "HCOOH", "formula": "CH₂O₂", "bonded_neighbours_Å": {"H1": "O2 0.97"}, "bader_charges_e": {"H1": 0.59, "O4": -1.21}}, {"state": "HCl", "formula": "HCl", "bonded_neighbours_Å": {"H1": "Cl2 1.28"}, "bader_charges_e": {"H1": 0.29, "Cl2": -0.29}}, {"state": "the surface without its Hf atom and 4 Cl", "formula": "Hf₃₅O₆₀Cl₂₀", "other_starts_relaxed_by_dft_lie_higher_by_eV": [0.0, 0.34, 0.34, 0.5], "bonded_neighbours_Å": {"Cl115": "Hf94 2.48, Hf101 2.60", "O104": "Hf88 1.93, Hf101 1.98", "Hf101": "O104 1.98, O98 1.98, O77 2.00, O93 2.15, O87 2.29, Cl115 2.60", "Hf94": "O99 2.06, O85 2.11, O82 2.12, O93 2.16, O73 2.22, Cl115 2.48, Cl111 2.68", "Cl108": "Hf59 2.53, Hf89 2.55", "Cl109": "Hf95 2.54, Hf100 2.62", "Hf89": "O105 2.04, O80 2.05, O85 2.20, O83 2.25, O71 2.34, Cl114 2.38, Cl108 2.55", "Hf88": "O104 1.93, O84 2.08, O92 2.14, O79 2.20, O72 2.24, O87 2.26, Cl113 2.69"}, "gap_eV": {"r²SCAN+rVV10": 3.48, "HSE06-D3(BJ)": 4.45}, "dipole_e_Å": 0.34, "positions_Å": "Hf88 2.24 9.04 14.48; Hf89 7.80 5.41 14.71; Hf94 8.46 9.37 14.71; Hf101 5.12 10.62 14.81; O104 3.85 9.27 15.52; Cl108 5.81 6.82 13.96; Cl109 3.71 5.14 16.27; Cl115 6.57 9.03 16.29"}, {"state": "HfCl(HCOO)₃", "formula": "HfC₃H₃O₆Cl", "bonded_neighbours_Å": {"Hf1": "O9 2.16, O3 2.16, O11 2.17, O13 2.21, O5 2.22, O7 2.22, Cl2 2.34, C12 2.53, C4 2.54, C8 2.54"}, "bader_charges_e": {"Hf1": 2.68, "Cl2": -0.63, "O3": -1.23, "O5": -1.24, "O7": -1.24, "O9": -1.23, "O11": -1.22, "O13": -1.24}, "homo_lumo_gap_eV": {"r²SCAN+rVV10": 5.52, "HSE06-D3(BJ)": 6.57}, "positions_Å": "Hf1 8.18 9.38 9.16; Cl2 6.20 8.73 10.22; O3 8.90 7.51 8.35; C4 9.52 7.24 9.43; O5 9.48 8.06 10.38; H6 10.07 6.29 9.52; O7 7.35 11.28 8.38; C8 7.19 10.74 7.26; O9 7.56 9.54 7.09; H10 6.75 11.30 6.42; O11 8.99 10.80 10.58; C12 10.00 11.00 9.84; O13 10.10 10.39 8.74; H14 10.77 11.71 10.15"}, {"state": "HfCl₄", "formula": "HfCl₄", "bonded_neighbours_Å": {"Hf1": "Cl5 2.30, Cl4 2.30, Cl2 2.30, Cl3 2.30"}, "bader_charges_e": {"Hf1": 2.39, "Cl5": -0.6}}]}, "run_times": ["r²SCAN+rVV10 relaxation in our DFT code, with the learned potential PET-MAD choosing the steps, 33 runs (115 to 129 atoms): 49 to 174 s each on 16 vCPUs (AMD EPYC, AMD EPYC 9755, Intel Xeon, Intel Xeon Platinum 8488C).", "r²SCAN+rVV10 single point in our DFT code, with a search for lower electronic states, 33 runs (115 to 129 atoms): 109 to 440 s each on 16 vCPUs (AMD EPYC, AMD EPYC 9755, Intel Xeon).", "search for low forms with the learned potential PET-MAD and D3(BJ), 8 runs (115 to 129 atoms): 994 to 5,148 s each on 16 vCPUs (AMD EPYC, Intel Xeon).", "search for low forms with the learned potential PET-MAD and D3(BJ), 3 runs (115 to 120 atoms): 1,703 to 2,134 s each on 32 vCPUs (AMD EPYC, Intel Xeon).", "rev-vdW-DF2 single point in our DFT code, with a search for lower electronic states, 5 runs (115 to 129 atoms): 59 to 228 s each on 16 vCPUs (AMD EPYC, AMD EPYC 9755).", "RPBE single point in our DFT code, with a search for lower electronic states, 5 runs (115 to 129 atoms): 42 to 152 s each on 16 vCPUs (AMD EPYC, AMD EPYC 9755).", "HSE06-D3(BJ) single point in our DFT code, with a search for lower electronic states, 3 runs (120 to 129 atoms): 22 to 44 s each on one H100.", "ωB97M-V single point in our DFT code, with a search for lower electronic states, 3 runs (120 to 129 atoms): 77 to 85 s each on one H100.", "search for a molecule's low forms with the learned potential OrbMol-v2, 4 runs (2 to 14 atoms): 9 to 30 s each on 8 vCPUs (AMD EPYC, Intel Xeon).", "r²SCAN+rVV10 relaxation of a molecule in our DFT code, with the learned potential OrbMol-v2 choosing the steps, 4 runs (2 to 14 atoms): 13 to 63 s each on 16 vCPUs (AMD EPYC).", "r²SCAN+rVV10 single point of a molecule in our DFT code, with a search for lower electronic states, 3 runs (2 to 5 atoms): 37 to 41 s each on 8 vCPUs (AMD EPYC).", "rev-vdW-DF2 single point of a molecule in our DFT code, with a search for lower electronic states, 3 runs (2 to 5 atoms): 21 to 23 s each on 8 vCPUs (AMD EPYC).", "RPBE single point of a molecule in our DFT code, with a search for lower electronic states, 3 runs (2 to 5 atoms): 9 to 13 s each on 8 vCPUs (AMD EPYC).", "HSE06-D3(BJ) single point of a molecule in our DFT code, with a search for lower electronic states, 2 runs (2 to 5 atoms): 17 to 28 s each on 8 vCPUs (AMD EPYC).", "ωB97M-V single point of a molecule in our DFT code, with a search for lower electronic states, 2 runs (2 to 5 atoms): 60 to 72 s each on 8 vCPUs (AMD EPYC).", "HSE06-D3(BJ) single point in our DFT code, with a search for lower electronic states (115 atoms): 23 s on one H200.", "ωB97M-V single point in our DFT code, with a search for lower electronic states (115 atoms): 60 s on one H200.", "r²SCAN+rVV10 single point of a molecule in our DFT code, with a search for lower electronic states (14 atoms): 84 s on 16 vCPUs (AMD EPYC).", "rev-vdW-DF2 single point of a molecule in our DFT code, with a search for lower electronic states (14 atoms): 64 s on 16 vCPUs (AMD EPYC).", "RPBE single point of a molecule in our DFT code, with a search for lower electronic states (14 atoms): 33 s on 16 vCPUs (AMD EPYC).", "HSE06-D3(BJ) single point of a molecule in our DFT code, with a search for lower electronic states (14 atoms): 13 s on one H200.", "ωB97M-V single point of a molecule in our DFT code, with a search for lower electronic states, 2 runs (5 to 14 atoms): 16 to 23 s each on one H200.", "HSE06-D3(BJ) single point of a molecule in our DFT code, with a search for lower electronic states (5 atoms): 12 s on one H100.", "HSE06-D3(BJ) single point in our DFT code, with a search for lower electronic states (115 atoms): 547 s on 16 vCPUs (AMD EPYC).", "ωB97M-V single point in our DFT code, with a search for lower electronic states (115 atoms): 2,744 s on 16 vCPUs (AMD EPYC)."]}